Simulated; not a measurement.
{"formula": "RbAgSe3", "space_group": "C2/c", "property": "effective masses", "method": {"name": "r²SCAN+rVV10 without spin–orbit coupling or phonons, as the bare bands' conductivity masses, averaged over each edge's carriers at 300 K", "program": "The DFT code and BoltzTraP2 26.3.1"}, "notes": ["A carrier's mass is the harmonic mean over directions.", "The distance to the next band is the least at one k-point, among the states within 0.1 eV of the edge.", "Coordinates of k are in the reciprocal axes of the conventional cell.", "The remaining notes are on the crystal's structure and ground state.", "r²SCAN+rVV10 puts Cu's and Ag's filled d levels too high, so such a compound's gap is typically 0.6 to 1.1 eV too narrow, and can close."], "caution": "Some of these results are doubtful; see the notes after them.", "structure": {"cell": {"a": 6.541, "b": 11.874, "c": 7.79, "beta": 105.54}, "sites": [["Rb", "4e", 0, 0.1668, 0.25], ["Ag", "4e", 0, 0.4568, 0.25], ["Se", "4e", 0, 0.8032, 0.25], ["Se", "8f", 0.2414, 0.4237, 0.0554]], "relaxed_in": "r²SCAN+rVV10", "starting_structure": "a calculated one from the Alexandria database"}, "values": {"electron_mass_mₑ": 0.33, "electron_masses_by_direction_mₑ": {"at 3° from [101]": 0.21, "along b": 0.33, "at 8° from [10−1]": 0.76}, "electron_density_of_states_mass_mₑ": 0.35, "effective_density_of_conduction_states_at_300_K_per_cm3": 5.1e+18, "conduction_bottom_at": "zone-boundary point k = (0, 1, 0)", "distance_to_the_next_conduction_band_eV": 0.86, "hole_mass_mₑ": 0.86, "hole_masses_by_direction_mₑ": {"at 10° from [101]": 0.36, "along [10−1]": 2.4, "along b": 3.1}, "hole_density_of_states_mass_mₑ": 1.9, "effective_density_of_valence_states_at_300_K_per_cm3": 6.8e+19, "valence_top_at": "near k = (0.52, 0, 0.09)", "distance_to_the_next_valence_band_eV": 0.43}, "ground_state": {"method": "r²SCAN+rVV10", "program": "dft", "energy_above_hull_meV_per_atom": 37, "magnetic_order": "none"}, "notes_on_the_results": {"notes": ["The gap of these bands, 0.66 eV, is well under HSE06's with spin–orbit coupling, 1.14, so a light band's mass is probably too light."], "on_the_method": {"known_error": "These bands' gap is far from HSE06's, which our tests don't cover, and a light band's mass can then be off by a factor of two or more."}}, "run_times": {"this_property": ["r²SCAN+rVV10 single point with band energies, 6 runs (10 atoms, 80 k-points): from 9 s (bands at 64 k-points) to 20 s (bands at 264 k-points) on 16 vCPUs (AMD EPYC), summing to 93 s.", "r²SCAN+rVV10 single point with band energies (10 atoms, 80 k-points, bands at 1 k-point): 10 s on 4 vCPUs (AMD EPYC).", "BoltzTraP2, band interpolation and Boltzmann transport (10 atoms, 3 bands, 633 irreducible k-points): 29 s on 4 vCPUs (Intel Xeon).", "Together these used 27 vCPU-minutes."]}}